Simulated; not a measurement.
{"formula": "La4RuPd", "space_group": "C2/c", "property": "Bader charges", "method": {"name": "r²SCAN, with Bader's analysis of the density", "program": "our DFT code", "known_error": "In our tests on over 100 crystals, our DFT code's and VASP's mean charges of an element differed by 0.01 e in the median, and by about 0.3 e at most, in perchlorates, where our DFT code's match a calculation with all the electrons."}, "notes": ["Sites are numbered by element in the order of the structure's list, and are given only where an element's atoms differ by 0.05 e or more.", "A Bader charge is not an oxidation state: in a salt it's usually smaller, and in an alloy it also counts how the atoms share the space.", "Our own script averages the atoms' charges, and gives any maximum of the density on a bond between two like atoms of a non-metal or metalloid to those atoms.", "Electrons between the atoms, as in an electride, count as an atom's unless the density has a maximum there."], "caution": "The crystal's structure or ground state is in some doubt; see the notes after the results.", "structure": {"cell": {"a": 8.674, "b": 12.734, "c": 6.504, "beta": 102.46}, "sites": [["La", "8f", 0.106, 0.1658, 0.0247], ["La", "8f", 0.1882, 0.4175, 0.4397], ["Ru", "4e", 0, 0.0004, 0.25], ["Pd", "4e", 0, 0.6227, 0.25]], "relaxed_in": "r²SCAN", "starting_structure": "a calculated one from the Alexandria database"}, "values": {"mean_charges_e": {"La": 0.9, "Ru": -1.66, "Pd": -1.93}, "charges_of_unlike_sites_e": {"La1": 0.79, "La2": 1.01}, "mean_basin_volumes_Å3": {"La": 28.4, "Ru": 26.7, "Pd": 34.9}}, "ground_state": {"method": "r²SCAN", "program": "our DFT code", "energy_above_hull_meV_per_atom": 37, "magnetic_order": "ferromagnetic"}, "notes_on_the_results": {"notes": ["The remaining notes are on the crystal's structure and ground state.", "DFT often gives a metal weak moments that the real one lacks, so this one's may not be real."]}, "run_times": {"this_property": ["Our DFT code, r²SCAN single point with Bader charges (12 atoms, 270 k-points, spin-polarised): 2.0 min on 16 vCPUs (AMD EPYC)."]}}